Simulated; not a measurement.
{"formula": "In2Se3", "space_group": "Cc", "property": "point defect", "of": {"defect": "interstitial H"}, "method": {"name": "HSE06 supercell at one k-point, with the atoms held where r²SCAN+rVV10 left them after a search in PBEsol, and corrected for its size", "program": "VASP 6.6.1, with our DFT code for the band gap and the permittivities, and pydefect 0.10.1 for the correction", "known_error": "Hydrogen's levels were 0.09 eV from measured ones on average in eight semiconductors."}, "notes": ["Charges from +1 to −1 were calculated, in a supercell of 50 atoms whose images lie 11.6 Å apart. There, at one mean-value k-point, away from Γ, VASP relaxed twelve defect structures with PBEsol, and then, with r²SCAN+rVV10, the best at each charge that the defect held. A relaxation stops, often at its first step in the second functional, once it is predicted to gain under 4 meV more in the first or 8 meV in the second, and that gain is counted. One that runs out of steps may have up to 50 meV left. The size correction (after Kumagai and Oba) uses a static permittivity of 9.7 to 13.5 by axis.", "Only its likeliest places were calculated, so a lower one may have been missed. Only the nearest neighbours are listed, so longer bonds may be left out.", "A shallow level's depth isn't the hybrid's own, since the model takes its mass and permittivity from the study in r²SCAN."], "caution": "The crystal's structure or ground state is in some doubt; see the notes after the results.", "values": {"host_band_gap_eV": 1.48, "stable_charges": [1, 0], "transition_levels": [{"charges": "+1/0", "above_valence_band_eV": 1.46, "below_conduction_band_eV": 0.02, "kind": "shallow donor"}]}, "structure": {"cell": {"a": 7.093, "b": 12.275, "c": 7.077, "beta": 109.23}, "sites": [["In", "4a", 0, 0.0847, 0], ["In", "4a", 0.0281, 0.2558, 0.5036], ["Se", "4a", 0.1249, 0.4243, 0.3517], ["Se", "4a", 0.138, 0.2669, 0.8956], ["Se", "4a", 0.1781, 0.0801, 0.3912]], "relaxed_in": "r²SCAN+rVV10", "starting_structure": "a calculated one from the Alexandria database"}, "ground_state": {"method": "r²SCAN+rVV10", "program": "our DFT code", "energy_above_hull_meV_per_atom": 9, "magnetic_order": "none"}, "repeats": [{"of": "the study of a defect in HSE06", "report": ["Our DFT code repeated one HSE06 run for each charge that counts, on the structure that was picked from VASP's runs, with its own PAW files. Counting from the valence-band top, it has (+1/0) shallow, about 0.017 eV from the conduction-band bottom by a hydrogen-like model (shallow, about 0.017 eV from the conduction-band bottom by a hydrogen-like model). VASP's values are in brackets. Any hydrogen-like estimate comes from our DFT code's own mass. The gap, the step from the supercell's k-point to the true valence-band top and the permittivity weren't repeated. Our DFT code's orbitals weren't examined, so VASP's runs decide which states count. A shallow level is a hydrogen-like estimate, and the search for a deeper state wasn't repeated.", "VASP finds no acceptor level, and the states that our DFT code repeated give none."], "run_times": {"this_calculation": ["Our DFT code, HSE06 single point, 4 runs (1 k-point): from 83 s (50 atoms) to 4.1 min (51 atoms, spin-polarised) on 16 vCPUs (Intel Xeon), summing to 9.2 min.", "pydefect, finite-size charge corrections, 2 runs: 2 s each on 4 vCPUs (Intel Xeon).", "Our DFT code, r²SCAN+rVV10 single point with band energies (10 atoms, 4×4×4 k-mesh, bands at 26 k-points): 40 s on 4 vCPUs (Intel Xeon).", "Together these used 2.5 vCPU-hours."]}}], "notes_on_the_results": {"notes": ["VASP then ran HSE06 on three of the defect's structures and on the perfect cell, with the atoms held. Those are the states that were stable in r²SCAN or might become so, and the hybrid hasn't tested any other charge. The valence-band top is the perfect cell's highest level, moved by r²SCAN's step from its k-point to the true top, and the gap of 1.5 eV is HSE06's by our DFT code.", "As the Fermi level rises through the gap, the defect's charge goes from +1 to 0. (+1/0) is shallow: no deeper state of its electron was found, and a hydrogen-like model with a calculated band mass of 0.16 free-electron masses binds it by roughly 0.017 eV. No negative state was found to be stable in the gap (though the crossing (+1/−1) lies only 0.12 eV inside the conduction band).", "Counting from the valence-band top, the study from r²SCAN+rVV10's energies, in the same gap, has (+1/−1) at 1.46 eV.", "At a charge of +1, it has 1 Se at 1.52 Å.", "The remaining notes are on the crystal's structure and ground state.", "The crystal lies 9 meV per atom above another structure of this formula, one built by analogy with a form of In₂S₃, in space group I4_1/amd.", "At its size, the gap in r²SCAN+rVV10 is typically 20 to 40% too narrow, by our tests, and can be under half the real one."]}, "run_times": {"this_property": ["Our DFT code, r²SCAN single point, 2 runs (10 atoms): 14 s (36 k-points) and 36 s (135 k-points) on 4 vCPUs (AMD EPYC).", "Our DFT code, r²SCAN single point with band energies, 2 runs (10 atoms, 36 k-points): 15 s (bands at 5 k-points) and 38 s (bands at 64 k-points) on 4 vCPUs (AMD EPYC).", "Our DFT code, HSE06 single point (10 atoms, 4×4×4 k-mesh): 2.8 min on 16 vCPUs (AMD EPYC).", "Our DFT code, r²SCAN single point with band energies (10 atoms, 4×4×4 k-mesh, bands at 4 k-points): 24 s on 4 vCPUs (AMD EPYC).", "Our DFT code, r²SCAN DFPT Γ-point phonons, permittivity and Born charges with their ground state (10 atoms, 100 k-points, further k-points of its own for the field's response): 2.2 min on 16 vCPUs (AMD EPYC).", "pydefect, finite-size charge corrections, 14 runs: 2 to 3 s each on 4 vCPUs, summing to 36 s.", "Its runs, timed or not, include those on the perfect crystal, and the semilocal search for the defect's structures."]}}